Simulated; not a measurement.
{"property": "how strain changes a hop's barrier", "host": "quartz-type GeO2", "formula": "GeO2", "defect": "an interstitial Pt", "symbol": "Pt_i", "method": "Plane-wave PAW DFT, in a supercell of 126 sites with one k-point away from Γ, Gaussian smearing of 0.01 eV and no symmetry, at 0 K and without vibrations, dispersion or spin–orbit coupling. The starts are the lowest form and the highest saddle of the lowest path for long-range travel that a search with elastic bands had found in r²SCAN, without strain and with an older build. r²SCAN relaxed the atoms to 0.005 eV/Å without strain, and to 0.01 at each strain of the series. The saddle, to twice those forces, came from a minimum-mode search that tested its curvature and order once but not its ends, and was mostly followed by relaxations across that mode and our own Newton steps along it. HSE06 and PBEsol each moved the atoms again, without strain. Each method has its own lattice and elastic constants, and its cutoff's middle is 570 eV in r²SCAN, 510 eV in HSE06 and 510 eV in PBEsol. Each relaxed cell was searched for lower electronic states. A strained one starts from the unstrained structure and magnetic order, so another form may come lower under strain. Dipoles come from the stress less the perfect supercell's, averaged over the defect's own symmetry.", "known_error": "This kind missed its check against measurements. The main methods missed five measured migration volumes, all small, by 93% of their mean size on average. Only one was in a host with a gap, germanium, where r²SCAN has the right sign but over twice the size. No saddle's anisotropy was checked. A migration volume can depend on the supercell's size, mostly in oxides and Ge. In r²SCAN a larger supercell changed 13 of 77 migration volumes by over 10% and 0.5 Å³, with a median of 19% among those. Ten of them were among the 32 in oxides, and two among the five in Ge.", "definitions": "Strain and stress are positive in tension. The conventional cell's a lies along x and its b in the plane of x and y, and tensors are listed as xx, yy, zz, yz, xz and xy. The elastic dipole is minus the formation energy's slope in the strain, with the atoms' chemical potentials fixed. The relaxation volume is that energy's slope in the pressure, where 1 Å³ is 6.24 meV/GPa. It's the crystal's change of volume at a fixed number of sites. An atom's listed neighbours are only its nearest, and may leave out bonds that are over about a tenth longer. The barrier is the saddle's energy over the lowest form's, which needn't lie beside it, and leaves out the defect's formation. The migration dipole is the saddle's less the mean over the lowest form's orientations, and a positive migration volume means that pressure raises the barrier. Under biaxial strain the crystal is a film on the named plane with a free face, and under uniaxial stress a bar along the named direction with free sides, both by linear elasticity. Slopes are for the printed orientation under each equivalent plane or direction. The series takes at each sign the one that lowers the energy most, as if the defect could turn, and does so for the form and the saddle separately, so it gives the easiest copy of this hop, which needn't be enough for long-range travel. The barrier's slopes hold only while a strain splits the lowest form's orientations by less than kT.", "notes": ["Another saddle on the path lay within 0.15 eV of this one, and could become the highest under strain.", "This charge needn't be the stable one at a given Fermi level.", "Without strain, one such path runs only along one line, or any equivalent one, and the search found none as low that spreads further.", "In r²SCAN the migration volume is 4.2 Å³ by the energies at the two pressures, against 5.6 by the stress, so it's unsure or changes quickly with the volume."], "host_crystal": {"space_group": "P3_121", "a_b_c_Å": {"r²SCAN": [4.987, 4.987, 5.675], "HSE06": [5.066, 5.066, 5.698], "PBEsol": [4.989, 4.989, 5.691]}, "volume_per_atom_Å3": {"r²SCAN": 13.58, "HSE06": 14.07, "PBEsol": 13.63}, "bulk_modulus_GPa": {"r²SCAN": 40, "HSE06": 37, "PBEsol": 36}, "elastic_constants_in_r²SCAN_GPa": {"C11": 62, "C12": 24, "C13": 25, "C33": 111, "C44": 34, "C66": 19}, "band_gap_eV": {"r²SCAN": 4.22, "HSE06": 5.51, "PBEsol": 3.38}, "gap_under_pressure_meV_per_GPa": {"r²SCAN": 41.7, "HSE06": 56.0, "PBEsol": 31.1}}, "lowest_form": {"charge": 0, "net_spin_μB": 0, "structure_in_r²SCAN": {"point_group_within_0.1_Å": "1", "in_words": "One Pt lies between the sites, with 2 O at 2.02 to 2.09 Å and 2 Ge at 2.44 Å. One O has 2 Ge at 1.88 to 1.89 Å and 1 Pt at 2.02 Å, and lies 0.69 Å from a site of O, which in the perfect crystal has 2 neighbours at a mean 1.75 Å. The host's other largest moves are O by 0.39 Å.", "nearest_atoms_Å": ["Pt -0.04 -0.97 0.26", "O 0.04 0.97 -0.26", "Ge -1.77 0.54 -0.54", "Ge 0.82 0.98 1.45", "O -0.21 -3.00 0.72", "O 0.78 0.14 3.04"]}, "Bader_charges_and_volumes_in_r²SCAN": "Pt +0.04 e and 22.3 Å³; O -1.08 e and 12.1 Å³; the perfect host's Ge +2.56 e and 7.6 Å³; the perfect host's O -1.28 e and 16.6 Å³", "elastic_dipole_eV": {"r²SCAN": [5.4, 4.0, 6.1, 0.3, 2.5, 0.8], "HSE06": [6.1, 3.9, 7.7, -2.7, 2.5, -0.6], "PBEsol": [4.5, 3.0, 5.0, 0.5, 2.3, 0.8]}, "relaxation_volume_Å3": {"r²SCAN": 19.8, "HSE06": 23.9, "PBEsol": 17.5}}, "saddle": {"charge": 0, "net_spin_μB": 0, "structure_in_r²SCAN": {"point_group_within_0.1_Å": "1", "in_words": "One Pt lies between the sites, with 1 O at 1.99 Å, 1 Ge at 2.33 Å and 1 Ge at 2.60 Å. One O has 1 Ge at 1.75 Å, 1 Pt at 1.99 Å and 1 Ge at 2.05 Å, and lies 0.74 Å from a site of O, which in the perfect crystal has 2 neighbours at a mean 1.75 Å. The host's other largest moves are O by 0.51 Å, O by 0.50 Å and Ge by 0.41 Å.", "nearest_atoms_Å": ["Pt 0.04 -0.98 -0.17", "O -0.04 0.98 0.17", "Ge 0.90 1.18 1.64", "Ge -1.87 0.32 -0.49", "Ge 1.52 -1.39 -2.27", "O 0.36 2.71 2.25", "O -2.97 -1.01 -0.91"]}, "Bader_charges_and_volumes_in_r²SCAN": "Pt +0.10 e and 22.3 Å³; O -1.11 e and 12.7 Å³", "elastic_dipole_eV": {"r²SCAN": [6.4, 6.9, 4.9, 1.0, 3.5, 1.1], "HSE06": [6.4, 5.5, 4.7, 1.7, 3.3, 0.8], "PBEsol": [5.2, 5.7, 4.0, 0.7, 3.4, 1.2]}, "relaxation_volume_Å3": {"r²SCAN": 25.5, "HSE06": 24.6, "PBEsol": 22.9}}, "hop": {"largest_moves_between_its_ends": "Pt by (0.2, 0.1, -0.7) Å", "barrier_eV": {"r²SCAN": 0.7, "HSE06": 0.69, "PBEsol": 0.72}, "migration_dipole_eV": {"r²SCAN": [1.7, 2.2, -1.2, 1.0, 3.5, 1.1], "HSE06": [1.3, 0.5, -2.9, 1.7, 3.3, 0.8], "PBEsol": [1.4, 1.9, -1.0, 0.7, 3.4, 1.2]}, "migration_volume_Å3": {"r²SCAN": 5.6, "HSE06": 0.7, "PBEsol": 5.4}, "slopes_of_the_barrier": {"meV_per_%_of_biaxial_strain": {"(0 0 1)": {"r²SCAN": -44, "HSE06": -31, "PBEsol": -38}}, "meV_per_%_of_strain_under_uniaxial_stress": {"[1 0 0]": {"r²SCAN": -11, "HSE06": -19, "PBEsol": -9}, "[1 1 0]": {"r²SCAN": -29, "HSE06": -20, "PBEsol": -28}, "[0 1 0]": {"r²SCAN": -4, "HSE06": 4, "PBEsol": -1}}}, "classical_rates_with_an_assumed_prefactor_of_1e13_per_s": {"at_400_°C": {"log10_of_hops_per_s": {"r²SCAN": 7.8, "HSE06": 7.8, "PBEsol": 7.6}, "factor_at_1_GPa_of_pressure": {"r²SCAN": 0.55, "HSE06": 0.93, "PBEsol": 0.56}, "range_of_the_methods_in_decades": 0.2}}}, "agreement_of_the_methods": "Each of the defect's volumes and slopes has 3 methods. Of the 6 that aren't close to zero, they agree on every sign, and their range is a median 30% of the largest size.", "series_in_r²SCAN": {"hydrostatic_pressure": {"volume_change_%": [-1.5, 0.0, 1.5], "pressure_GPa": [0.62, 0.0, -0.58], "lowest_form": {"change_in_formation_energy_meV": [76, 0, -83], "mean_distance_from_Pt_to_its_2_nearest_O_Å": [2.052, 2.054, 2.05]}, "saddle": {"change_in_formation_energy_meV": [99, 0, -92], "mean_distance_from_Pt_to_its_1_nearest_O_Å": [1.988, 1.989, 1.989]}, "barrier_eV": [0.721, 0.698, 0.689]}, "biaxial_strain_on_(0 0 1)": {"strain_%": [-2.0, -1.0, 0.0, 1.0, 2.0], "stress_GPa": [-1.6, -0.77, 0.0, 0.72, 1.4], "volume_change_per_unit_strain": 1.54, "lowest_form": {"change_in_formation_energy_meV": [152, 71, 0, -62, -117], "mean_distance_from_Pt_to_its_2_nearest_O_Å": [2.05, 2.051, 2.054, 2.057, 2.059]}, "saddle": {"change_in_formation_energy_meV": [243, 116, 0, -106, -202], "mean_distance_from_Pt_to_its_1_nearest_O_Å": [1.986, 1.987, 1.989, 1.99, 1.989]}, "barrier_eV": [0.79, 0.743, 0.698, 0.655, 0.613]}, "uniaxial_stress_along_[1 0 0]_unless_another_is_named": {"strain_%": [-1.0, 0.0, 1.0], "stress_GPa": [-0.51, 0.0, 0.51], "volume_change_per_unit_strain": 0.52, "lowest_form": {"direction": ["[0 1 0]", null, "[1 0 0]"], "change_in_formation_energy_meV": [8, 0, -32], "mean_distance_from_Pt_to_its_2_nearest_O_Å": [2.052, 2.054, 2.052]}, "saddle": {"direction": ["[0 1 0]", null, "[1 1 0]"], "change_in_formation_energy_meV": [28, 0, -50], "mean_distance_from_Pt_to_its_1_nearest_O_Å": [1.988, 1.989, 1.991]}, "barrier_eV": [0.718, 0.698, 0.68]}}, "run_times": ["r²SCAN relaxation and search for lower states of the perfect supercell, in the DFT code (126 atoms): 163 s on 8 vCPUs (AMD EPYC).", "r²SCAN relaxation and search for lower states, in the DFT code (127 atoms): 281 s on 8 vCPUs (AMD EPYC 9755).", "r²SCAN relaxations and searches for lower states under strain of the perfect supercell, in the DFT code, 5 runs (126 atoms): 282 to 510 s each on 8 vCPUs (AMD EPYC).", "r²SCAN relaxations and searches for lower states under strain, in the DFT code (127 atoms): 1,727 s on 8 vCPUs (AMD EPYC 9755).", "r²SCAN saddle search and search for lower states, in the DFT code (127 atoms): 1,063 s on 8 vCPUs (AMD EPYC 9755).", "r²SCAN saddle searches and searches for lower states under strain, in the DFT code (127 atoms): 2,515 s on 8 vCPUs (AMD EPYC 9755).", "HSE06 relaxation and search for lower states of the perfect supercell, in the DFT code (126 atoms): 28 s on one H200.", "HSE06 relaxation and search for lower states, in the DFT code (127 atoms): 33 s on one H100.", "HSE06 saddle search and search for lower states, in the DFT code (127 atoms): 49 s on one H100.", "PBEsol relaxation and search for lower states of the perfect supercell, in the DFT code (126 atoms): 83 s on 8 vCPUs (AMD EPYC).", "PBEsol relaxation and search for lower states, in the DFT code (127 atoms): 178 s on 8 vCPUs (AMD EPYC 9755).", "PBEsol saddle search and search for lower states, in the DFT code (127 atoms): 245 s on 8 vCPUs (AMD EPYC 9755)."]}